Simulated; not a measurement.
{"formula": "TiCuSn2", "space_group": "P4/nmm", "property": "Mössbauer parameters", "of": {"nucleus": "119Sn"}, "method": {"name": "r²SCAN", "program": "dft", "known_error": "In our tests its isomer shifts missed 27 measured ones by 0.12 mm/s on average, and its splittings were typically a quarter off, and too large for tin(II)."}, "notes": ["The parameters are for atoms at rest. Velocities are for the γ ray of 23.87 keV. The splitting has the sign of eQVzz, for the excited level's tabulated quadrupole moment Q of −132 mb (Stone, IAEA, INDC(NDS)-0833, 2021). A site's number counts its element's sites in the structure's order.", "The isomer shift is against CaSnO₃ or SnO₂, from the density at the nucleus by a straight line that is fitted to the measured shifts of 27 sites. How well it ranks similar crystals hasn't been tested.", "Spin–orbit coupling is left out, which can move the gradients at and beside Sn. In our tests it moved some heavy elements' by next to nothing, and Bi's in Bi₂Se₃ by over half.", "The remaining notes are on the crystal's structure and ground state.", "r²SCAN puts grey tin, the reference for Sn, about 0.1 eV per atom too far below white tin, the metal (against the real difference in Mehl et al., arXiv:2010.07168). So a metal's formation energy can be about 0.1 eV too high for each Sn atom, as our fit to measured intermetallics also finds, with a wide scatter. That changes its energy above the hull only where elemental Sn is a competing phase."], "values": {"sites": {"Sn1": {"isomer_shift_mm_per_s": 1.96, "quadrupole_splitting_mm_per_s": 0.77, "Vzz_1e21_V_per_m2": -9.28, "asymmetry": 0, "Vzz_axis": "along c"}, "Sn2": {"isomer_shift_mm_per_s": 1.8, "quadrupole_splitting_mm_per_s": -1.14, "Vzz_1e21_V_per_m2": 13.7, "asymmetry": 0, "Vzz_axis": "along c"}}, "mean_isomer_shift_mm_per_s": 1.88}, "structure": {"origin_choice": 2, "cell": {"a": 4.076, "c": 8.972}, "sites": [["Ti", "2c", 0.25, 0.25, 0.2522], ["Cu", "2a", 0.75, 0.25, 0], ["Sn", "2b", 0.75, 0.25, 0.5], ["Sn", "2c", 0.25, 0.25, 0.8194]], "relaxed_in": "r²SCAN", "starting_structure": "a calculated one from the Alexandria database"}, "ground_state": {"method": "r²SCAN", "program": "dft", "energy_above_hull_meV_per_atom": 73, "magnetic_order": "none"}, "notes_on_the_results": {"notes": ["By Löwdin's projections, Sn1's valence shell holds 1.38 s and 2.78 p electrons, of which the p orbital along the axis of Vzz holds 1.06 electrons, and the two across it 0.86 each on average; Sn2's valence shell holds 1.49 s and 3.21 p electrons, of which the p orbital along the axis of Vzz holds 0.97 electrons, and the two across it 1.12 each on average. These counts move charge from anions to cations, so they compare only between sites with like neighbours, and to about 0.03 electron. In our tests an imbalance of under 0.2 electron followed the gradient poorly. In a few test crystals an s electron was worth about +3.6 mm/s of shift, and a p electron −0.4."]}, "run_times": {"this_property": ["r²SCAN single point with electric field gradients (8 atoms, 2,700 k-points): 17 s on 16 vCPUs (AMD EPYC).", "r²SCAN single point with electric field gradients (8 atoms, 1,210 k-points): 31 s on 4 vCPUs (AMD EPYC).", "r²SCAN single point (8 atoms, 576 k-points): 21 s on 4 vCPUs (AMD EPYC).", "Together these used 8.0 vCPU-minutes."]}}